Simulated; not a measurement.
{"title": "SiH₂(g) + H* → SiH₃*, at a surface Si atom on H-covered Si(001)-2×1, with one P atom just under the site", "sort": "insertion in a surface bond", "process": "epitaxy on Si from the vapour, or its doping, pretreatment or contamination", "equation": "SiH₂(g) + H* → SiH₃*", "surface": "H-covered Si(001)-2×1, with one P atom just under the site: rows of dimers, eight to a cell. Each dangling bond bears H. The site is a surface Si atom. In the equation, * marks a group on the surface.", "molecules": ["silylene"], "series": [{"series": "insertion in a surface bond, as a guest atom changes (reaction: SiH₂(g) + H* → SiH₃*; crystal: Si; face: (001)-2×1; cover of the other sites: H; at a surface Si atom)", "what_changes": "a guest atom", "here": "with one P atom just under the site"}, {"series": "insertion in a surface bond, as the reaction changes (crystal: Si; face: (001)-2×1; cover of the other sites: H; a guest atom: with one P atom just under the site; at a surface Si atom)", "what_changes": "the reaction", "here": "SiH₂(g) + H* → SiH₃*"}], "method": {"slab": "The slab has 7 atomic layers, and was built at the bulk's r²SCAN+rVV10 lattice constants. Its lowest two layers are held, as is the underside's ending of H. The top's reconstruction and cover were chosen, and weren't tested against others. For this record DFT relaxed all but the 64 held atoms of the slab's 160 (Si₁₁₁PH₄₈), in a periodic cell of 15.37 by 15.37 Å at 90° (2.36 nm²) that is 25 Å high.", "dft": "Plane-wave PAW DFT in our DFT code, with a cutoff of 510 eV (around which the plane waves fade out), the single k-point (0.25, 0.25), Gaussian smearing of 0.02 eV and a dipole correction. Each gas is one molecule in a box, at the same cutoff. Structures were converged on r²SCAN+rVV10's own forces, to 0.03 eV/Å unless a doubt says otherwise, by our optimiser, in which a learned potential only chooses the next point. Each energy is then a single point with a search for lower electronic states, magnetic ones included. The values in HSE06-D3(BJ), rev-vdW-DF2 and RPBE are such single points on r²SCAN+rVV10's structures, and not those methods' own minima or saddles. RPBE has no dispersion term, so can put a state that dispersion binds, as it does a large adsorbed molecule, far too high.", "search": "Paths were searched with the potential PET-MAD (PET-MAD-S 1.6, learned from r²SCAN without spin), with D3(BJ) added. From 1 choice of reacting atoms it relaxed 112 poses with the bonds half made, tried to climb from 18 of them to saddles, and drove the bonds from 10 other starts, and found 11 paths, repeats included. 3 of the lowest paths were then tried in DFT. The record gives one that runs downhill from the gas if there is one, and otherwise the lowest, preferring those without side reactions. A lower path, or another reaction altogether, may exist. Any barrier between the gas and the path's start wasn't searched for in DFT.", "zero_point_terms": "They are harmonic, from the vibrations of 9 atoms at and around the reacting bonds, with all the others held. Each is for r²SCAN+rVV10's own states, and needn't suit a method whose value is between others.", "warnings": "The optimiser's points go through the program's interface for dynamics, which can warn of a trajectory's energy whenever the search jumps to an unrelated structure. A real change of electronic state at a given structure shows against its single point, and is then listed as a doubt."}, "known_errors": ["This sort of step hasn't been checked against measurements. Where 17 of our saddles' energies from the gas were set against experiments, mostly for small molecules on silicon and metals, r²SCAN+rVV10 was off by 0.38 eV on average (70% of their mean size), and too low in 16. On the same structures the error was 0.30 eV (55%) in rev-vdW-DF2, 0.28 eV (51%) in RPBE.", "In 94 random steps of this kind, a second search with two to four times the tries found a path more than 0.1 eV lower, or one with no barrier, in 6, where barriers averaged 1.0 eV. Six slower ones hadn't ended, and neither search can find a mechanism that wasn't among its routes.", "On our structures, mostly of non-metals, VASP's single points repeated 133 of r²SCAN+rVV10's barriers to 0.008 eV on average (1% of their mean size), and 159 reaction energies to 0.012 eV (1%). A finer k-mesh moved such values by under 0.01 eV on average (under 1%), and by 0.17 eV at most.", "Energies are electronic ones, extrapolated to no smearing, with no zero-point, thermal or entropy terms and no spin–orbit coupling. They hold for this slab and coverage, and the slab's size wasn't varied for this case."], "doubts": ["Some of these results are doubtful; see the notes after them."], "reacting_bonds": {"site_and_mechanism": "the Si atom enters the Si–H bond", "bonds_to_form": ["Si161–Si11", "Si161–H159"], "bonds_to_break": ["Si11–H159"]}, "outcome": "No barrier was found along this path. DFT followed it downhill to the reacted state. It starts 0.18 eV below the reactants apart, with the gas's nearest atom 2.8 Å from one of the surface's.", "values": [{"quantity": "barrier from the path's start to its end", "definition": "No saddle was found, in r²SCAN+rVV10. The other methods didn't test that.", "eV": {"r²SCAN+rVV10": 0.0}}, {"quantity": "reaction energy", "definition": "The energy of the path's end less that of the reactants apart. It's negative where the step releases energy. The product is the minimum in which this path ends, and may not be the lowest.", "eV": {"r²SCAN+rVV10": -2.96, "HSE06-D3(BJ)": -3.02, "rev-vdW-DF2": -2.74, "RPBE": -2.41}, "agreement": "The slab's 3 methods with dispersion agree on the sign, and span 0.28 eV, or 9% of r²SCAN+rVV10's value. RPBE, without dispersion, has the same sign as r²SCAN+rVV10.", "zero_point_term_to_add_eV": {"r²SCAN+rVV10": 0.15}}], "notes": ["HSE06-D3(BJ)'s values are less sure, since the program warned of the surface before the step and the path's end (gap may close)."], "states": {"about": "All of these are r²SCAN+rVV10's, unless a key names another method. An atom's number is its place in the cell, and a bonded neighbour is any atom within about 1.3 times the sum of the covalent radii, which at a saddle can be a mere contact. Energies count from the surface before the step, with any arriving gas far away. Stiff vibrations are the harmonic ones above 1300 cm⁻¹, of the atoms around the reacting bonds alone. Bader's charges are left out where their basins were doubtful, and on a slab with covalent bonds between like atoms, where their signs can mislead. Löwdin's are on another scale, and are too positive by the electrons that their orbitals miss, as their mean shows. Atoms' moments are Hirshfeld's. A slab's gap and edges are those of the whole thin slab at its k-points, surface states and underside included, so they aren't the material's own. Those points omit Γ, so they can overstate even the slab's gap, and serve only to compare states. Where a molecule has no bound empty level, its LUMO is a state of its box. The dipole is the whole cell's, and is positive where its positive end is on top.", "in_order": [{"state": "the surface before the step", "is": "a minimum", "lengths_Å": {"Si11–H159": 1.49}, "stiff_vibrations_per_cm": [2153, 2162], "bonded_neighbours_Å": {"Si11": "H159 1.49, P23 2.32, Si27 2.33, Si12 2.39", "H159": "Si11 1.49"}, "loewdin_charges_e": {"Si11": 0.22, "H159": -0.05, "mean of all atoms": 0.04}, "moments_muB": {"cell": 1.0}, "gap_eV": {"r²SCAN+rVV10": 0.14, "HSE06-D3(BJ)": 0.3}, "band_edges_from_the_vacuum_eV": {"r²SCAN+rVV10": {"highest_filled": -3.57, "lowest_empty": -3.43}, "HSE06-D3(BJ)": {"highest_filled": -3.53, "lowest_empty": -3.23}}, "dipole_e_Å": 0.26}, {"state": "the arriving gas", "is": "a molecule of SiH₂", "stiff_vibrations_per_cm": [2040, 2044], "bonded_neighbours_Å": {"Si161": "H163 1.52, H162 1.52"}, "loewdin_charges_e": {"Si161": 0.29, "mean of all atoms": 0.05}, "homo_lumo_gap_eV": {"r²SCAN+rVV10": 2.58, "HSE06-D3(BJ)": 3.01}}, {"state": "the path's start", "is": "no minimum, but the point from which DFT's free relaxation began, as the potential's search placed it", "energy_eV": -0.18, "lengths_Å": {"Si161–Si11": 4.32, "Si161–H159": 2.82, "Si11–H159": 1.52}}, {"state": "the path's end", "is": "a minimum", "energy_eV": -2.96, "lengths_Å": {"Si161–Si11": 2.34, "Si161–H159": 1.48, "Si11–H159": 3.19}, "stiff_vibrations_per_cm": [2151, 2196, 2213, 2219], "bonded_neighbours_Å": {"Si11": "P23 2.34, Si27 2.34, Si161 2.34, Si12 2.39", "H159": "Si161 1.48", "Si161": "H159 1.48, H162 1.48, H163 1.49, Si11 2.34"}, "loewdin_charges_e": {"Si11": 0.07, "H159": -0.06, "Si161": 0.4, "mean of all atoms": 0.04}, "moments_muB": {"cell": 1.0}, "gap_eV": {"r²SCAN+rVV10": 0.14, "HSE06-D3(BJ)": 0.3}, "dipole_e_Å": 0.27}]}, "structures": {"about": "Positions in Å of the reacting groups and the atoms that hold them, with the vacuum along +z. The slab is periodic in its plane, so two bonded atoms may be printed a cell apart. The minima and saddles are r²SCAN+rVV10's.", "the path's start": "Si11 8.40 7.67 14.89; Si12 10.79 7.68 14.95; P23 7.84 5.77 13.67; Si27 7.78 9.61 13.75; H159 7.78 7.44 16.25; Si161 7.18 7.10 18.99; H162 7.66 8.53 19.21; H163 5.79 7.58 18.59", "the path's end": "Si11 8.39 7.67 14.87; Si12 10.78 7.69 14.94; P23 7.84 5.76 13.64; Si27 7.79 9.62 13.73; H159 8.21 6.49 17.83; Si161 7.35 7.31 16.94; H162 7.06 8.61 17.60; H163 6.07 6.58 16.73"}, "notes_on_the_results": {"doubts": ["The single point of the arriving gas has a force of 0.24 eV/Å, where the run that made its structure had 0.01."]}, "run_times": ["relaxations with the learned potential PET-MAD and D3(BJ) (160 atoms): 26 s on 8 vCPUs (AMD EPYC).", "search for the step's paths with the learned potential PET-MAD and D3(BJ) (163 atoms): 2,010 s on 16 vCPUs (Intel Xeon).", "r²SCAN+rVV10 relaxation in our DFT code, with the learned potential PET-MAD choosing the steps, 4 runs (160 to 163 atoms): 175 to 722 s each on 16 vCPUs (AMD EPYC).", "r²SCAN+rVV10 single point in our DFT code, with a search for lower electronic states, 6 runs (160 to 163 atoms): 126 to 871 s each on 16 vCPUs (AMD EPYC, Intel Xeon).", "r²SCAN+rVV10 relaxation of a molecule in our DFT code, with the learned potential PET-MAD choosing the steps (3 atoms): 16 s on 8 vCPUs (AMD EPYC).", "r²SCAN+rVV10 single point of a molecule in our DFT code, with a search for lower electronic states (3 atoms): 55 s on 8 vCPUs (AMD EPYC).", "r²SCAN+rVV10 search for saddles and their ends in our DFT code, with the learned potential PET-MAD choosing the steps (163 atoms): 9,474 s on 16 vCPUs (AMD EPYC).", "rev-vdW-DF2 single point of a molecule in our DFT code, with a search for lower electronic states (3 atoms): 14 s on 8 vCPUs (AMD EPYC).", "RPBE single point of a molecule in our DFT code, with a search for lower electronic states (3 atoms): 8 s on 8 vCPUs (AMD EPYC).", "HSE06-D3(BJ) single point of a molecule in our DFT code, with a search for lower electronic states (3 atoms): 20 s on 8 vCPUs (AMD EPYC).", "rev-vdW-DF2 single point in our DFT code, with a search for lower electronic states, 2 runs (160 to 163 atoms): 128 to 148 s each on 16 vCPUs (AMD EPYC).", "RPBE single point in our DFT code, with a search for lower electronic states, 2 runs (160 to 163 atoms): 89 to 119 s each on 16 vCPUs (AMD EPYC).", "HSE06-D3(BJ) single point in our DFT code, with a search for lower electronic states, 2 runs (160 to 163 atoms): 22 to 23 s each on one H200.", "r²SCAN+rVV10 force constants by finite differences in our DFT code, 2 runs (160 to 163 atoms): 985 to 1,595 s each on 16 vCPUs (AMD EPYC).", "r²SCAN+rVV10 force constants by finite differences in our DFT code (3 atoms): 43 s on 8 vCPUs (AMD EPYC)."]}